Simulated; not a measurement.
{"material": "amorphous Si₆₄Mg₃₆ oxynitride with 29% N", "nominal_atomic_percent": {"Mg": 14.8, "N": 17.08, "O": 41.81, "Si": 26.31}, "how_its_cells_were_made": "The learned potential PET-MAD-S 1.6 cooled 6 melts of about 98 atoms (starting temperature 3800 to 4200 K) at 83 to 93 K/ps, with its pressure corrected to DFT's, to 45% of their starting temperature, and then to 300 K in a few ps. VASP, in r²SCAN+rVV10 without spin, then relaxed each glass's atoms and volume at 0 K. Springs kept the hot anions from pairing. So fast a quench leaves more disorder than a real glass has, and the composition may really crystallise or unmix.", "cell": "Number 3 of 6. One cell's values scatter about the glass's.", "atoms_in_the_cell": {"Mg": 14, "N": 16, "O": 40, "Si": 25}, "structure": {"method": "A learned potential's quench, last relaxed in r²SCAN+rVV10 by our DFT code.", "cubic_cell_side_angstrom": 10.352, "positions_angstrom": {"Mg": [[9.98, 2.02, 1.78], [7.58, 3.25, 2.49], [4.92, 1.05, 3.5], [8.59, 8.09, 4.75], [6.39, 1.27, 8.2], [5.88, 4.65, 7.42], [1.8, 5.12, 0.7], [0.94, 2.4, 9.41], [8.76, 6.54, 7.36], [3.55, 3.82, 2.72], [4.44, 6.86, 10.05], [1.49, 8.65, 3.98], [5.62, 9.42, 6.2], [0.61, 0.84, 4.28]], "N": [[4.94, 3.32, 1.1], [8.07, 2.35, 8.64], [6.64, 10.08, 2.57], [6.74, 2.05, 4.01], [8.26, 7.21, 1.44], [7.66, 9.98, 5.3], [8.59, 3.16, 5.81], [10.31, 8.17, 0.52], [8.01, 1.77, 1.14], [1.13, 2.47, 5.19], [2.38, 7.06, 9.74], [2.68, 7.01, 4.34], [2.02, 5.96, 7.02], [0.52, 5.05, 4.74], [6.5, 7.3, 3.63], [10.35, 3.78, 7.37]], "O": [[7.39, 4.17, 0.34], [9.49, 3.51, 3.0], [3.35, 2.58, 6.78], [1.74, 10.34, 2.9], [3.43, 5.68, 1.9], [5.85, 0.84, 10.34], [1.24, 9.83, 5.54], [9.86, 3.29, 0.08], [0.19, 5.8, 2.01], [1.22, 1.47, 0.77], [1.94, 7.77, 1.99], [4.42, 8.12, 2.32], [5.17, 5.05, 9.22], [8.05, 7.59, 9.02], [3.77, 1.92, 9.31], [3.64, 2.29, 4.06], [1.89, 0.82, 7.92], [7.8, 4.9, 7.78], [2.41, 9.63, 0.3], [3.1, 4.47, 5.01], [9.24, 0.76, 3.39], [7.33, 5.13, 3.03], [6.14, 7.64, 7.06], [7.99, 9.64, 0.16], [3.78, 1.03, 1.58], [7.24, 9.79, 7.89], [0.15, 6.26, 8.53], [4.88, 9.59, 4.43], [4.64, 0.32, 7.41], [1.63, 3.83, 2.32], [6.13, 2.69, 6.77], [5.56, 8.33, 9.61], [5.83, 6.01, 1.07], [9.79, 0.31, 7.31], [1.29, 8.69, 7.89], [10.01, 8.04, 3.44], [6.19, 4.62, 5.26], [8.25, 6.27, 5.37], [9.17, 8.31, 6.63], [1.81, 4.2, 9.3]], "Si": [[7.71, 0.6, 3.89], [8.66, 8.18, 0.08], [3.47, 1.33, 7.8], [8.61, 3.51, 7.54], [3.22, 7.03, 2.75], [1.58, 7.15, 8.22], [6.93, 3.01, 5.4], [1.04, 4.88, 8.07], [5.79, 4.53, 0.26], [2.07, 5.74, 5.28], [6.62, 8.28, 8.46], [5.61, 8.77, 3.25], [8.51, 9.76, 6.76], [9.91, 7.31, 2.01], [8.33, 2.85, 10.2], [10.29, 3.58, 5.61], [2.23, 0.43, 1.44], [1.68, 8.2, 0.41], [0.38, 4.52, 3.08], [2.75, 2.87, 5.27], [7.01, 5.84, 4.53], [4.59, 1.85, 0.38], [7.13, 0.37, 1.0], [0.95, 10.06, 7.1], [6.96, 6.47, 2.13]]}}, "density": {"method": "The volume that VASP's r²SCAN+rVV10 gave after the learned potential's quench.", "known_error": "It was 4% from the measured density (root mean square) in 45 oxide glasses and dense films.", "g_per_cm3": 2.85}, "thermal_conductivity": {"method": "Calculated by the harmonic theory of Allen and Feldman, in r²SCAN+rVV10 without spin, by our plane-wave PAW DFT code. That relaxed the cell's atoms again at its volume, to 0.003 eV/Å, and found its force constants by perturbation theory, at 500 eV and Γ. They were interpolated to 4×4×4 wavevectors, with the long-ranged forces of the Born charges. A mode's diffusivity sums its couplings to the others by the heat flux, and we gave that sum's delta function a Gaussian's standard deviation of 1.6 meV, which is four spacings of the lower half of the modes. The modes have Bose–Einstein statistics, and the structure is frozen at every temperature. Anharmonicity, the long free paths of sound waves, any electrons' heat and a film's interfaces are left out.", "known_error": "It usually reads low, and it failed its check on films. For about 55 bulk oxide glasses at room temperature, it gave a median 0.8 of the measured value, and 0.65 to 1.1 for eight in ten. About a quarter of those were measured as diffusivities, which we multiplied by our own heat capacities. For 19 oxide and nitride films the median was 0.8 too, but that range was 0.5 to 1.6, and it predicted the changes between one laboratory's films no better than assuming none. In–Zn and In–Ga–Zn oxides read 0.45 to 0.75, and no oxide of Hf or Zr could be checked. Other temperatures are nearly unchecked, and the cold values can be much lower still, as Si₃N₄'s was at 100 K.", "at_300_k_w_per_m_k": 1.17, "along_x_y_and_z_at_300_k_w_per_m_k": [1.05, 1.2, 1.26], "by_temperature_w_per_m_k": {"100 K": 0.491, "150 K": 0.749, "200 K": 0.936, "250 K": 1.07, "300 K": 1.17, "400 K": 1.3, "500 K": 1.37, "600 K": 1.42}}, "dielectric_response": {"method": "Perturbation theory in r²SCAN+rVV10 by our DFT code, on a shifted 2×2×2 mesh, with the ions' part from the harmonic modes at Γ. One soft mode can dominate that part in a cell.", "known_error": "These weren't themselves checked against measurements. In 356 oxide cells both constants were a median 2% above those of a method in VASP, whose static constant erred by about 25% against measured oxides. That one was 1.6 to 1.8 times too high for five of nine films with much La or Zr, and only 0.4 to 0.6 of the four highest measured constants, those of Nb₂O₅, SrTa₂O₆, LaLuO₃ and a bismuth borate.", "electronic_dielectric_constant": 2.94, "static_dielectric_constant": 6.99, "mean_born_charges_e": {"Mg": 2.07, "N": -2.15, "O": -1.8, "Si": 3.1}}, "run_times": ["r²SCAN+rVV10 relaxation, perturbation theory with a field and Allen–Feldman sums in our DFT code (95 atoms): 350 s on 16 vCPUs (AMD EPYC)."]}